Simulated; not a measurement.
{"formula": "CeRhAl", "space_group": "Pnma", "property": "dilute substitutional solute", "of": {"solute": "S"}, "method": {"name": "r²SCAN supercell, relaxed in a fixed cell and corrected for its strain", "program": "dft", "known_error": "In pure non-magnetic metals, plain r²SCAN missed 22 measured heats of solution by 0.13 eV on average and up to 0.5, 32 changes of volume by 0.6 Å³ and up to 3.8, with transition metals' the worst, and 18 bindings with a vacancy by 0.07 eV and up to 0.2, and all three heats at saturation were 0.3 to 0.7 eV too high; no compound was checked; no magnet was checked in this functional."}, "notes": ["One atom of S took the place of one of Rh or Al or Ce in a ferromagnetic supercell of 96 atoms that repeats every 11.1 Å, and the atoms were relaxed in the fixed cell. Each of six unlike sites was calculated.", "An element's sites are numbered in the order in which the structure lists them.", "The remaining notes are on the crystal's structure and ground state.", "r²SCAN leaves the 4f electron of trivalent Ce at the Fermi level, which can make an insulator a metal. A partly filled 4f shell has several states in r²SCAN, and a calculation can end in one that is up to 0.1 eV per atom above the lowest.", "r²SCAN can give a metal moments that are too large, or that the real one lacks, and can choose the wrong order."], "caution": "The crystal's structure or ground state is in some doubt; see the notes after the results.", "structure": {"cell": {"a": 7.108, "b": 4.236, "c": 15.767}, "sites": [["Ce", "4c", 0.026, 0.25, 0.2201], ["Ce", "4c", 0.1536, 0.25, 0.4403], ["Rh", "4c", 0.2114, 0.25, 0.0777], ["Rh", "4c", 0.2664, 0.25, 0.8174], ["Al", "4c", 0.0069, 0.25, 0.9392], ["Al", "4c", 0.1481, 0.25, 0.6499]], "relaxed_in": "r²SCAN", "starting_structure": "a calculated one from the Materials Project"}, "values": {"replaces": "Rh", "site": ["Rh", "4c", 0.2664, 0.25, 0.8174], "heat_of_solution_from_its_element_eV": -2.84, "chemical_potential_of_the_replaced_atom_for_that_heat_from_its_element_eV": -1.78, "heat_of_solution_at_saturation_eV": 1.68, "change_of_volume_Å3_per_solute_atom": 8.2}, "ground_state": {"method": "r²SCAN", "program": "dft", "energy_above_hull_meV_per_atom": 0, "magnetic_order": "ferromagnetic", "kind_of_order_is_decided_in_this_method": false}, "notes_on_the_results": {"notes": ["Its heat of solution on Rh2 is −2.84 eV, counted from orthorhombic S₈ (space group Fddd), so dissolving it gives off heat. That is for the growth of the host that favours the solute most, with a chemical potential, counted from the element at 0 K, of −1.78 eV for Rh, in equilibrium with solid Ce₂RhAl (structure by analogy) and solid Ce₂RhAl₃ from Alexandria. The heat would be −2.02 eV on Al2, −1.88 eV on Rh1, −1.06 eV on Al1, 0.14 eV on Ce2 and 1.18 eV on Ce1, in the growth that favours each. So those differences needn't be site preferences. The S prefers the site of Rh2 to that of Al2 by 1.14 eV where the host is grown poorest in Rh, and the site of Rh2 to that of Al2 by 0.31 eV where it is poorest in Al or Ce. At saturation the heat on Rh2 is 1.68 eV, with chemical potentials, counted from the elements at 0 K, of −4.47 eV for S and −1.73 eV for Rh, in equilibrium with solid CeS from the Materials Project, solid Ce₂Rh₃Al₉ from the Materials Project and solid Ce₂RhAl₃ from Alexandria. That heat depends on how stable solid Ce₂RhAl₃ really is, for which only a predicted structure was used. The higher the heat at saturation, the less dissolves.", "With the S on Rh2, relaxing moves the nearest atoms: 3 Al by 0.11 to 0.27 Å outwards; 6 Ce by 0.04 Å outwards on average. The S ends 0.25 Å off the site, and as nearest neighbours has 3 Al at 2.53 to 3.20 Å and 6 Ce at 2.95 to 3.20 Å. By the cell's stress and the host's bulk modulus, each atom of S would swell the crystal by 8.2 Å³, or 42% of a mean atom's volume. The S has next to no moment. It changes the crystal's net moment by +0.23 μB.", "On Al2 the S would change the volume by −1.4 Å³, and has 4 Rh at 2.52 to 3.49 Å, 5 Ce at 3.00 to 3.22 Å and 1 Al at 3.19 Å. On Rh1 it would change the volume by +8.6 Å³, ends 0.78 Å off the site, and has 2 Al at 2.43 Å and 2 Ce at 2.74 to 2.86 Å. On Al1 it would change the volume by −0.8 Å³, and has 4 Rh at 2.49 to 2.75 Å, 3 Ce at 3.00 to 3.18 Å and 3 Al at 3.15 to 3.19 Å. On Ce2 it would change the volume by −2.5 Å³, ends 1.23 Å off the site, and has 1 Al at 2.34 Å and 2 Rh at 2.49 Å.", "No site between the atoms was calculated. Each cell was relaxed again after the S had been pushed 0.3 Å off its place, so that no symmetry could hold it. That lowered the cell's energy by 0.12 eV for the lone S on Ce2, and the results above are for that form. A lower form may still have been missed. Zero-point motion and the entropy of vibrations are left out.", "The remaining notes are on the crystal's structure and ground state.", "The magnetic order is undecided, since the lowest states are too close to rank with confidence."]}, "run_times": {"this_property": ["Choice of a supercell: 1 s on 16 vCPUs (AMD EPYC).", "r²SCAN single point (24 atoms, 384 k-points, spin-polarised): 6.0 min on 4 vCPUs (Intel Xeon Platinum 8488C).", "r²SCAN single point, 2 runs (24 atoms, 384 k-points, spin-polarised): 1.8 to 2.7 min each on 16 vCPUs (Intel Xeon).", "r²SCAN single point, 7 runs (96 atoms, 96 k-points, spin-polarised): 16 to 57 min each on 32 vCPUs (Intel Xeon), summing to 2.9 h.", "r²SCAN relaxation in a fixed cell, 19 runs (96 atoms, 8 k-points, spin-polarised): from 3.6 min (4 steps) to 17 min (6 steps) on 16 vCPUs, summing to 2.5 h.", "Together these used 136 vCPU-hours.", "Its runs, timed or not, include those on the perfect crystal, but not any shared ones behind its elements' energies and its competing phases."]}}